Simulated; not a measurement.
{"formula": "Na3Al(PO4)2", "space_group": "C2/m", "property": "spin–orbit splittings at the band edges", "method": {"name": "r²SCAN with spin–orbit coupling", "program": "dft", "known_error": "In our tests on 11 semiconductors with no atom heavier than tellurium, r²SCAN's split-off energies were typically 5% under the measured ones (in Carrier and Wei, arXiv:cond-mat/0403409), while its gaps are usually too narrow, and its spin splittings have had only one test against measurement (Sakano et al., arXiv:1205.3005)."}, "notes": ["The bands, and so the gap, were made self-consistent with spin–orbit coupling, with no atom moved.", "The crystal has an inversion, which with time reversal keeps every level twofold, so no band's spins are split.", "Coordinates of k are in the reciprocal axes of the conventional cell.", "The remaining notes are on the crystal's structure and ground state.", "The gap in r²SCAN is typically 20 to 30% too narrow, by our tests."], "structure": {"cell": {"a": 8.299, "b": 5.211, "c": 6.972, "beta": 90.69}, "sites": [["Na", "2a", 0, 0, 0], ["Na", "4i", 0.3057, 0, 0.7713], ["Al", "2c", 0, 0, 0.5], ["P", "4i", 0.3464, 0, 0.2862], ["O", "4i", 0.2196, 0, 0.4441], ["O", "4i", 0.2673, 0, 0.0905], ["O", "8j", 0.0439, 0.2581, 0.6935]], "relaxed_in": "r²SCAN", "starting_structure": "a calculated one, made by putting other elements into a structure from the Materials Project or the Crystallography Open Database and relaxing it with the learned potential PET-OMat"}, "values": {"r²SCAN_gap_without_the_coupling_eV": 5.64, "r²SCAN_gap_with_the_coupling_eV": 5.64, "valence_top_at": "zone-boundary point k = (1, 0, 0)", "conduction_bottom_at": "Γ", "valence_spin_splitting_meV": 0, "valence_spin_splitting_coefficient_α_eV_Å": 0, "conduction_spin_splitting_meV": 0, "conduction_spin_splitting_coefficient_α_eV_Å": 0}, "ground_state": {"method": "r²SCAN", "program": "dft", "energy_above_hull_meV_per_atom": 0, "magnetic_order": "none"}, "notes_on_the_results": {"notes": ["Without the coupling, neither edge is a threefold level that lies clear of the other bands, so no split-off energy is given."]}, "run_times": {"this_property": ["r²SCAN+SOC single point with band energies (14 atoms, 60 k-points, with a search for the band edges over many further k-points): 8 s on 16 vCPUs (AMD EPYC)."]}}